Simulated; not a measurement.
{"material": "amorphous SiO₂/largely crystalline HfO₂ with an oxide layer of 50% Ca and 50% Sm", "family": "dipole layers between amorphous silica and largely crystalline hafnia", "design": {"dopant": "Sm", "codopant": "Ca", "share": 50}, "added_cations_1e14_per_cm2": {"Ca": 3.63, "Sm": 3.63}, "method": "Learned potentials made this structure. NEP89 quenched the two films, and PET-MAD relaxed them, and then, with every mass set to 25 u, melted the middle of the stack at 5000 K, held it at 3200 K for 4.5 ps, cooled it to 1400 K in 9 ps and then to 100 K, and relaxed it. r²SCAN in our DFT code at 500 eV (PAW, Γ point, dipole correction) then relaxed it for up to 12 steps, towards 0.12 eV/Å. Atoms tagged 0 stayed where the potentials put them, and those tagged 2 moved as one body. The undoped stacks' and crystalline oxides' values were calculated beforehand in our DFT code, with the same PAW files. A threshold shift is the vacuum step of a blank, which is the same stack with a layer of HfO₂, less this stack's. The learned potential is poor for open 4f shells, so it melted Y in place of Sm, and only the DFT relaxation tells the two apart. There Sm is trivalent, with its 4f electrons held in the core, so their levels are left out of the gap.", "check_against_measurements": "This method missed its check: for six elements, differences between mean shifts were 0.32 V off, where 0.25 was allowed and predicting no change gives 0.44. That supports a large change's direction, and not its size. The other quantities are unchecked. No measured shift was compared for Ca. No measured shift was compared for Sm.", "limits": "There is no silicon channel, gate metal or fixed charge, and the layer was put at the interface by hand. The potentials have no explicit long-range electrostatics. PET-MAD's energies favour large dipoles more than r²SCAN's do, so it probably exaggerates differences between layers. The slab's free faces can set its gap. The melt's height is fixed by an assumed volume for each oxide, which the added thickness mostly repeats.", "note": "This is one small glass. Its step scatters from glass to glass by 0.6 to 1.2 V, depending on the layer, so only the mean of many is a prediction. A state's shares are as our DFT code divides it among the atoms, and another division would give other shares.", "caution": "Some of these results are doubtful; see the notes after them.", "zero_of_the_shifts": "The blank only adds HfO₂ to HfO₂, which should shift nothing, yet its vacuum step lies 0.26 ± 0.05 V from that of the stack with no layer, for an unknown cause. So the zero of these shifts is unsure by about that much, and those from the blank were mostly more negative than the measured ones.", "threshold_shift_of_all_cells_V": {"mean": -0.645, "standard_error": 0.078, "cells": 128, "mean_from_the_stack_with_no_layer": -0.38}, "r2SCAN": {"vacuum_step_hafnia_less_silica_eV": -0.107, "slab_gap_eV": 3.447, "highest_filled_state_shares": {"O": 0.95, "Si": 0.0, "Hf": 0.04, "Ca": 0.0, "Sm": 0.0}, "lowest_empty_state_shares": {"O": 0.52, "Si": 0.03, "Hf": 0.02, "Ca": 0.15, "Sm": 0.29}, "threshold_shift_V": -1.183, "largest_force_left_eV_per_angstrom": 0.128, "dopants": {"Ca": {"effective_coordination_number": 4.2, "oxygen_bond_angstrom": 2.336, "share_of_its_oxygens_on_Si": 0.36, "share_of_its_oxygens_on_Hf": 0.71}, "Sm": {"effective_coordination_number": 5.12, "oxygen_bond_angstrom": 2.318, "share_of_its_oxygens_on_Si": 0.35, "share_of_its_oxygens_on_Hf": 0.65}}, "Si_O_Si_bridges": 43, "oxygens_on_one_Si": 10, "O_O_bonds": 0}, "structure_from_the_learned_potentials": {"cell_angstrom": [10.5, 10.5, 29.0], "elements": "O O O Si O Si Si Si Si O O O Si O O Si O O Si O Si O O Si O Si O Si O Si O O O O O Si O O Si O Si O O O O O O Si O O O O O O O Si O Si Si Si Si O Si O O O O O Si O O O O Hf O Hf Hf O O O O O O O O O Hf Hf O O O Hf O Hf O O O O Hf O Hf O O O Hf O Hf Hf O O O O Hf Hf Hf O Hf Hf O Hf O O O Hf Hf Hf O O O Hf O Hf O O O O O O O O Hf O O O O O Ca Ca Ca Ca Sm Sm O O Sm O O O Sm O O O", "tags": "101001111001011111000011000010001111110101010010000100011110101101010100221221221222211121211122222122112111212212211112111122121221112121111222111111111111111111", "positions_angstrom": [[2.876, 5.303, 10.208], [8.64, 5.703, 7.608], [4.277, 9.803, 8.728], [5.654, 4.928, 6.798], [6.681, 10.021, 8.908], [5.424, 0.47, 8.901], [1.953, 6.768, 16.115], [3.403, 6.451, 11.231], [1.59, 4.822, 9.348], [6.353, 4.644, 8.245], [8.553, 8.902, 7.49], [7.551, 3.014, 14.35], [1.719, 0.686, 8.589], [1.902, 2.648, 12.635], [9.469, 6.333, 11.526], [9.201, 10.457, 11.309], [1.699, 1.509, 10.054], [7.752, 0.55, 11.68], [2.967, 1.622, 6.02], [2.766, 3.223, 5.709], [8.082, 9.222, 8.987], [2.188, 3.916, 8.078], [8.022, 7.878, 9.891], [7.486, 3.722, 12.922], [8.873, 7.211, 5.461], [7.969, 4.474, 8.455], [9.904, 9.843, 5.449], [2.728, 4.519, 6.662], [0.881, 6.965, 14.924], [0.227, 0.651, 5.99], [0.451, 7.987, 6.83], [4.494, 1.259, 5.526], [5.497, 0.7, 12.997], [9.183, 10.204, 9.705], [8.34, 4.522, 9.982], [3.111, 8.725, 9.106], [10.373, 0.925, 11.844], [7.173, 7.569, 12.329], [8.563, 2.838, 6.067], [6.576, 2.882, 11.879], [8.208, 5.837, 6.037], [5.386, 1.157, 10.37], [2.876, 1.287, 7.614], [9.032, 3.874, 12.323], [8.455, 3.114, 7.681], [5.592, 3.574, 5.933], [2.674, 5.299, 15.953], [9.53, 8.482, 6.276], [0.432, 0.506, 7.606], [6.58, 5.996, 5.99], [1.726, 0.815, 5.328], [1.823, 9.675, 9.185], [4.114, 5.325, 6.924], [0.811, 6.047, 8.617], [7.326, 1.817, 5.652], [8.506, 7.654, 11.429], [2.322, 0.132, 12.526], [1.486, 1.3, 11.725], [5.999, 6.532, 12.81], [1.43, 6.865, 7.365], [6.298, 1.275, 11.74], [1.761, 5.754, 6.214], [9.509, 4.763, 11.058], [0.453, 4.306, 10.435], [8.563, 4.352, 5.381], [4.959, 6.191, 11.605], [5.712, 1.647, 7.765], [3.351, 7.937, 10.517], [5.797, 2.002, 6.194], [9.364, 8.945, 11.96], [2.737, 7.598, 7.995], [9.898, 2.016, 5.686], [8.216, 3.05, 21.859], [9.689, 10.048, 23.243], [4.281, 9.777, 17.849], [9.691, 3.049, 23.244], [1.852, 8.298, 22.14], [6.744, 6.518, 18.226], [0.485, 4.797, 23.611], [2.965, 6.548, 21.856], [6.795, 10.056, 18.132], [5.686, 6.55, 21.662], [8.544, 1.3, 23.672], [3.293, 4.799, 23.67], [8.214, 6.552, 21.86], [4.682, 3.461, 14.637], [5.389, 3.038, 19.576], [2.913, 8.38, 18.307], [0.484, 8.299, 23.614], [4.112, 6.548, 17.94], [5.685, 10.049, 21.663], [5.415, 10.032, 19.586], [7.27, 1.432, 16.306], [0.168, 6.546, 19.46], [0.439, 3.048, 21.656], [5.733, 1.298, 23.619], [2.967, 3.049, 21.855], [8.545, 8.301, 23.672], [4.439, 3.048, 23.246], [7.223, 8.117, 16.258], [7.102, 1.3, 22.147], [3.292, 1.3, 23.669], [2.962, 8.037, 16.054], [4.341, 3.324, 17.59], [7.104, 4.8, 22.146], [1.482, 6.68, 17.725], [5.361, 6.537, 19.652], [0.223, 10.088, 19.469], [0.436, 10.048, 21.657], [4.253, 4.746, 19.744], [0.437, 6.549, 21.657], [8.546, 4.801, 23.671], [8.026, 8.332, 18.215], [7.1, 8.3, 22.149], [1.854, 4.797, 22.14], [1.537, 1.317, 19.969], [2.914, 4.709, 18.14], [6.082, 3.106, 15.984], [9.285, 3.039, 17.794], [4.436, 10.048, 23.247], [1.596, 8.206, 19.943], [6.824, 4.783, 20.043], [9.581, 4.792, 19.705], [8.033, 4.79, 18.362], [1.853, 1.299, 22.14], [9.69, 6.549, 23.243], [9.583, 8.249, 19.633], [5.734, 4.798, 23.616], [9.265, 10.076, 17.915], [4.437, 6.547, 23.246], [5.688, 3.048, 21.662], [8.039, 1.26, 18.323], [1.635, 3.106, 17.895], [6.833, 8.318, 19.992], [3.292, 8.299, 23.668], [6.788, 3.074, 18.144], [0.484, 1.3, 23.611], [4.337, 1.321, 19.513], [1.62, 4.886, 19.833], [9.25, 6.466, 17.747], [0.284, 2.998, 19.451], [2.964, 10.049, 21.856], [8.213, 10.05, 21.859], [5.732, 8.299, 23.621], [1.607, 9.957, 17.991], [2.483, 6.449, 12.572], [5.895, 10.121, 16.022], [9.228, 6.167, 15.423], [9.381, 2.564, 15.532], [2.379, 8.492, 13.616], [5.656, 6.607, 16.197], [3.778, 1.661, 13.778], [10.435, 4.346, 14.854], [6.904, 5.218, 13.137], [1.742, 4.684, 13.93], [7.112, 4.86, 16.268], [6.833, 1.297, 20.021], [3.985, 0.948, 15.747], [3.012, 1.237, 17.743], [4.267, 8.285, 19.874], [9.568, 1.339, 19.701], [5.235, 7.101, 14.095]]}, "structure_after_r2SCAN": {"cell_angstrom": [10.5, 10.5, 29.0], "elements": "O O O Si O Si Si Si Si O O O Si O O Si O O Si O Si O O Si O Si O Si O Si O O O O O Si O O Si O Si O O O O O O Si O O O O O O O Si O Si Si Si Si O Si O O O O O Si O O O O Hf O Hf Hf O O O O O O O O O Hf Hf O O O Hf O Hf O O O O Hf O Hf O O O Hf O Hf Hf O O O O Hf Hf Hf O Hf Hf O Hf O O O Hf Hf Hf O O O Hf O Hf O O O O O O O O Hf O O O O O Ca Ca Ca Ca Sm Sm O O Sm O O O Sm O O O", "tags": "101001111001011111000011000010001111110101010010000100011110101101010100221221221222211121211122222122112111212212211112111122121221112121111222111111111111111111", "positions_angstrom": [[2.928, 5.308, 10.118], [8.64, 5.703, 7.608], [4.299, 9.789, 8.56], [5.654, 4.928, 6.798], [6.681, 10.021, 8.908], [5.412, 0.452, 8.849], [1.832, 6.564, 15.829], [3.49, 6.464, 11.111], [1.602, 4.828, 9.342], [6.353, 4.644, 8.245], [8.553, 8.902, 7.49], [7.468, 2.742, 14.099], [1.719, 0.686, 8.589], [1.875, 2.616, 12.502], [9.512, 6.351, 11.52], [9.203, 10.475, 11.256], [1.661, 1.527, 10.009], [7.777, 0.651, 11.534], [2.967, 1.622, 6.02], [2.766, 3.223, 5.709], [8.082, 9.222, 8.987], [2.188, 3.916, 8.078], [8.043, 7.868, 9.869], [7.393, 3.688, 12.832], [8.873, 7.211, 5.461], [7.969, 4.474, 8.455], [9.904, 9.843, 5.449], [2.728, 4.519, 6.662], [0.751, 6.811, 14.658], [0.227, 0.651, 5.99], [0.451, 7.987, 6.83], [4.494, 1.259, 5.526], [5.551, 0.634, 12.854], [9.215, 10.187, 9.663], [8.344, 4.574, 9.964], [3.161, 8.739, 9.051], [10.376, 0.912, 11.814], [7.202, 7.535, 12.278], [8.563, 2.838, 6.067], [6.461, 2.928, 11.729], [8.208, 5.837, 6.037], [5.315, 1.136, 10.304], [2.876, 1.287, 7.614], [8.947, 3.872, 12.246], [8.455, 3.114, 7.681], [5.592, 3.574, 5.933], [2.573, 5.113, 15.613], [9.53, 8.482, 6.276], [0.432, 0.506, 7.606], [6.58, 5.996, 5.99], [1.726, 0.815, 5.328], [1.875, 9.688, 9.201], [4.114, 5.325, 6.924], [0.811, 6.047, 8.617], [7.326, 1.817, 5.652], [8.535, 7.662, 11.403], [2.343, 0.102, 12.431], [1.484, 1.252, 11.664], [5.992, 6.53, 12.692], [1.43, 6.865, 7.365], [6.297, 1.294, 11.613], [1.761, 5.754, 6.214], [9.5, 4.784, 11.041], [0.477, 4.345, 10.474], [8.563, 4.352, 5.381], [5.041, 6.113, 11.447], [5.712, 1.647, 7.765], [3.519, 7.957, 10.424], [5.797, 2.002, 6.194], [9.328, 8.98, 11.942], [2.737, 7.598, 7.995], [9.898, 2.016, 5.686], [8.208, 2.735, 21.516], [9.682, 9.734, 22.9], [4.255, 9.507, 17.494], [9.684, 2.734, 22.901], [1.844, 7.984, 21.797], [6.674, 6.179, 17.884], [0.478, 4.482, 23.268], [2.958, 6.234, 21.513], [6.785, 9.704, 17.737], [5.679, 6.236, 21.319], [8.537, 0.985, 23.329], [3.285, 4.484, 23.327], [8.206, 6.237, 21.517], [4.845, 3.605, 14.512], [5.365, 2.79, 19.271], [2.896, 8.116, 17.979], [0.477, 7.985, 23.271], [4.042, 6.262, 17.611], [5.678, 9.734, 21.32], [5.431, 9.73, 19.229], [7.48, 1.069, 15.978], [0.128, 6.241, 19.166], [0.431, 2.733, 21.313], [5.726, 0.984, 23.276], [2.96, 2.734, 21.512], [8.537, 7.986, 23.329], [4.432, 2.733, 22.903], [7.325, 7.663, 15.89], [7.095, 0.985, 21.804], [3.284, 0.985, 23.326], [2.842, 7.833, 15.765], [4.324, 3.135, 17.337], [7.096, 4.485, 21.803], [1.411, 6.432, 17.429], [5.313, 6.256, 19.322], [0.212, 9.744, 19.139], [0.428, 9.733, 21.314], [4.208, 4.484, 19.466], [0.429, 6.235, 21.314], [8.538, 4.487, 23.328], [8.011, 7.971, 17.901], [7.093, 7.986, 21.806], [1.847, 4.483, 21.797], [1.565, 1.026, 19.595], [2.857, 4.47, 17.85], [6.081, 2.633, 15.802], [9.273, 2.711, 17.55], [4.428, 9.734, 22.904], [1.579, 7.926, 19.613], [6.796, 4.439, 19.695], [9.573, 4.474, 19.411], [8.028, 4.452, 18.046], [1.846, 0.985, 21.797], [9.682, 6.235, 22.9], [9.545, 7.933, 19.35], [5.726, 4.484, 23.273], [9.266, 9.704, 17.606], [4.429, 6.233, 22.903], [5.681, 2.733, 21.319], [8.07, 0.894, 18.014], [1.582, 2.873, 17.538], [6.811, 7.998, 19.645], [3.284, 7.984, 23.325], [6.756, 2.669, 17.825], [0.477, 0.985, 23.268], [4.361, 1.031, 19.235], [1.603, 4.595, 19.516], [9.215, 6.156, 17.502], [0.257, 2.694, 19.126], [2.956, 9.735, 21.513], [8.206, 9.735, 21.516], [5.725, 7.984, 23.278], [1.569, 9.662, 17.638], [2.529, 6.512, 12.397], [6.129, 9.736, 15.567], [9.051, 6.054, 15.2], [9.332, 2.4, 15.288], [2.462, 8.438, 13.515], [5.581, 6.017, 15.81], [3.889, 1.814, 13.598], [10.258, 4.227, 14.644], [6.854, 5.204, 13.173], [1.508, 4.674, 13.588], [7.26, 4.452, 16.051], [6.847, 0.926, 19.684], [4.578, 1.05, 15.556], [3.001, 0.991, 17.507], [4.251, 8.008, 19.534], [9.588, 0.995, 19.386], [5.141, 7.194, 13.869]]}, "notes_on_the_results": {"known_limit": "Where our DFT code holds a lanthanide's 4f shell in the core, it uses pslibrary's PAW files with an added f projector. That projector was set by agreement with VASP, so a repeat in VASP isn't wholly independent. "}, "run_times": ["melt and quench of 2 cells with the learned potential PET-MAD, 64 runs (162 atoms): 2,143 to 5,808 s each on 4 vCPUs (AMD EPYC, Intel Xeon).", "r²SCAN relaxation in our DFT code, 128 runs (162 atoms): 126 to 911 s each on 16 vCPUs (AMD EPYC, Intel Xeon).", "HSE06 single point in our DFT code, 4 runs (162 atoms): 661 to 1,191 s each on 16 vCPUs (AMD EPYC, Intel Xeon)."]}